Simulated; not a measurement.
{"formula": "Fe3CuSb12", "space_group": "R-3", "property": "electric field gradients and quadrupole couplings", "method": {"name": "r²SCAN", "program": "dft", "known_error": "These runs use the DFT code's usual PAW data, as the ground state did."}, "notes": ["The gradients are for atoms at rest. Vzz is the tensor's principal value of largest size. A coupling is the size of eQVzz/h, for the isotope's tabulated quadrupole moment Q (Stone, IAEA, INDC(NDS)-0833, 2021). A site's number counts its element's sites in the structure's order.", "Spin–orbit coupling is left out, which can move the gradients at and beside Sb. In our tests it moved some heavy elements' by next to nothing, and Bi's in Bi₂Se₃ by over half.", "The remaining notes are on the crystal's structure and ground state.", "r²SCAN puts the magnetic metals Cr, Fe and Co too low in energy beside many of their compounds, so one that has been made can seem unstable, most of all where that element is among its competing phases.", "r²SCAN can give a metal moments that are too large, or that the real one lacks, and can choose the wrong order."], "caution": "Some of these results are doubtful; see the notes after them.", "structure": {"cell": {"a": 12.949, "c": 7.948}, "sites": [["Fe", "9d", 0.5, 0, 0.5], ["Cu", "3b", 0, 0, 0.5], ["Sb", "18f", 0.0075, 0.1778, 0.326], ["Sb", "18f", 0.0574, 0.783, 0.1145]], "relaxed_in": "r²SCAN", "starting_structure": "a calculated one, made by putting other elements into a structure from the Materials Project or the Crystallography Open Database and relaxing it with the learned potential PET-OMat"}, "values": {"sites": {"Fe": {"Vzz_1e21_V_per_m2": 5.82, "asymmetry": 0.45}, "Cu": {"Vzz_1e21_V_per_m2": -0.9, "asymmetry": 0.26, "Vzz_axis": "at 53° to its shortest bond (to Sb)", "isotope": "63Cu", "quadrupole_coupling_size_MHz": 4.77, "highest_NQR_line_MHz": 2.41}, "Sb1": {"Vzz_1e21_V_per_m2": -19.6, "asymmetry": 0.06, "isotope": "121Sb", "quadrupole_coupling_size_MHz": 257, "highest_NQR_line_MHz": 77.0}, "Sb2": {"Vzz_1e21_V_per_m2": -30.1, "asymmetry": 0.56, "isotope": "121Sb", "quadrupole_coupling_size_MHz": 396, "highest_NQR_line_MHz": 112}}}, "ground_state": {"method": "r²SCAN", "program": "dft", "energy_above_hull_meV_per_atom": 47, "magnetic_order": "antiferromagnetic"}, "notes_on_the_results": {"notes": ["By Löwdin's projections in the DFT code, Cu's d orbitals hold 9.64 electrons, and dxy + dx²−y² − (dxz + dyz)/2 − dz² is −0.02, with z along the axis of Vzz. These counts move charge from anions to cations, so they compare only between sites with like neighbours, and to about 0.03 electron. A positive imbalance makes Vzz more positive, but uneven p orbitals, which aren't counted, often outweigh it.", "At Fe, Sb1 and Sb2, a coarser mesh of k-points may change the gradient by up to a quarter, or by 0.04 × 10²¹ V/m² where it is small.", "The gradients are those of the magnetic state, whose order, uneven filling of the orbitals or slight distortion can give a site a gradient or an asymmetry that the structure's symmetry forbids. Where it makes a site's atoms differ, the largest is given. Vzz runs from −2.06 to +5.82 at Fe, from −19.6 to −13.1 at Sb1 and from −30.1 to −23.2 at Sb2. An NQR line leaves out the hyperfine field of that order, which would split it.", "The remaining notes are on the crystal's structure and ground state.", "In its magnetic order, a distortion strains the crystal by up to 0.5% and shifts atoms by up to 0.05 Å, which is averaged out in the structure that is given.", "The ground state's bands, in r²SCAN, touch or overlap only slightly, and that functional can close a real gap."]}, "run_times": {"this_property": ["r²SCAN single point with electric field gradients (32 atoms, 140 k-points, spin-polarised): 10 min on 60 vCPUs (Intel Xeon).", "r²SCAN single point with electric field gradients on a coarser k-mesh as a check (32 atoms, 80 k-points, spin-polarised): 6.3 min on 16 vCPUs (Intel Xeon).", "r²SCAN single point (32 atoms, 128 k-points, spin-polarised): 13 min on 16 vCPUs (AMD EPYC).", "Together these used 15 vCPU-hours."]}}